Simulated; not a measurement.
{"material": "amorphous Ti₈₆Ta₁₄ oxide", "family": "optical oxide films and glasses", "design": {"base": "Ti", "second": "Ta", "second_percent": 14, "third": null, "third_percent": 0, "fourth": null, "fourth_percent": 0}, "nominal_atomic_percent": {"O": 67.43, "Ta": 4.56, "Ti": 28.01}, "method": "One cell of this glass, which learned potentials quenched from the melt and DFT then relaxed. One cell's values scatter about the glass's. Springs kept the hot anions from pairing. So fast a quench leaves more disorder than a real glass has, and the composition may really crystallise or unmix. VASP then calculated the cells in r²SCAN+rVV10 at one k-point, without spin. A cell counts as relaxed if no force is over 0.15 eV/Å. A learned potential proposes how the ions follow a strain or a field, and directions in which it slides are pinned. That can leave one cell's modulus a fifth too high. The moduli are Voigt's averages, an upper bound. Neighbours are counted within 1.32 times the cation's usual distance to its three nearest anions, and their means are over the cations. The mean bond length averages each kind of bond's median. The formation energy is from the elements' crystals and molecules, whose runs had their own cutoff and k-meshes, with no correction. The electrons' responses are plain r²SCAN's. The spectrum is of independent electrons on a finer mesh, with the empty bands raised by HSE06's shift. Tauc's line is fitted where α is 30,000 to 200,000 per cm, and no gap is given where it ends well below the cells' lowest transitions. The index is at 633 nm, from ε∞ in a finite field, with that spectrum's dispersion.", "check_against_measurements": {"summary": "Against measurements on dense films and bulk glasses of oxides and oxynitrides, this method's mean error, and its root-mean-square error in a change, were: density 1% low and 5% (45 cases); Young's modulus 18% low and 21% (29 cases); index 1% high and 3% (34 cases); dielectric constant κ 3% low and 37% (76 cases); Tauc gap 13% low and 23% (31 cases, and 1 with no value). Over amorphous materials of all sorts, they were 1% high and 2% for 50 bond lengths, and 1% high and 13% for 53 coordination numbers. No formation energy or thermal conductivity was compared.", "properties": {"density": {"bar": "met", "least_change_taken_as_resolved": "12%"}, "Young's modulus": {"bar": "missed, with an error in a change of 21% (23% among films), against a bar of 11% and 64% for predicting no change", "least_change_taken_as_resolved": "26%"}, "refractive index": {"bar": "missed, with an error in a change of 4.1% among films, against a bar of 3.5% and 19% for predicting no change", "least_change_taken_as_resolved": "7%"}, "dielectric constant κ": {"bar": "missed, with an error in a change of 37% (45% among films), against a bar of 15% and 90% for predicting no change", "least_change_taken_as_resolved": "57%"}, "Tauc gap": {"bar": "missed, with an error in a change of 23%, against a bar of 9% and 39% for predicting no change", "least_change_taken_as_resolved": "26%"}, "mean bond length": {"bar": "missed, with an error in a change of 2.7% among films, against a bar of 2% and 22% for predicting no change", "least_change_taken_as_resolved": "4%"}, "mean coordination number": {"bar": "missed, with an error in a change of 13% (15% among films), against a bar of 10% and 69% for predicting no change", "least_change_taken_as_resolved": "17%"}}}, "atoms_in_the_cell": {"O": 66, "Ta": 4, "Ti": 28}, "density_g_per_cm3": 4.472, "youngs_modulus_gpa": 113.315, "mean_coordination": 5.531, "mean_bond_length_angstrom": 1.927, "formation_energy_ev_per_atom": -3.262, "bulk_modulus_gpa": 100.251, "shear_modulus_gpa": 43.197, "failures": [], "structure_from_the_learned_potential": {"cubic_cell_side_angstrom": 10.517, "positions_angstrom": {"O": [[2.044, 3.283, 10.167], [2.329, 9.976, 2.75], [5.3, 0.737, 2.844], [8.763, 1.275, 3.263], [1.775, 5.926, 10.265], [1.267, 2.233, 2.249], [0.46, 6.07, 8.279], [7.889, 7.15, 5.941], [9.81, 7.016, 0.026], [7.486, 8.9, 9.325], [9.365, 1.793, 6.051], [5.805, 5.476, 6.545], [1.866, 7.381, 3.281], [0.385, 9.581, 9.724], [4.865, 6.756, 9.104], [8.54, 6.324, 2.684], [2.322, 1.82, 5.836], [2.326, 8.002, 8.49], [0.905, 0.309, 7.214], [7.469, 10.13, 1.229], [3.701, 10.199, 7.587], [0.641, 3.292, 7.638], [8.349, 9.346, 3.742], [7.611, 3.419, 7.419], [6.53, 7.339, 3.966], [0.427, 5.585, 2.107], [6.356, 0.865, 8.081], [10.188, 7.785, 4.805], [7.594, 2.34, 0.535], [4.816, 9.284, 9.507], [5.457, 0.72, 0.127], [4.212, 0.286, 4.952], [3.028, 4.707, 7.84], [4.356, 8.151, 4.02], [9.987, 8.224, 7.812], [3.957, 6.361, 1.735], [3.971, 7.345, 6.43], [2.532, 0.723, 0.42], [1.534, 6.258, 5.866], [7.652, 6.342, 8.336], [2.161, 9.005, 5.317], [5.19, 2.827, 6.177], [4.064, 2.946, 3.902], [5.797, 4.354, 9.13], [7.659, 4.594, 4.821], [6.027, 8.423, 7.066], [6.406, 7.355, 0.727], [8.526, 10.0, 6.899], [0.133, 0.053, 4.648], [10.056, 0.929, 0.788], [10.471, 9.308, 2.167], [6.593, 2.77, 3.147], [2.467, 4.426, 2.208], [9.098, 1.306, 8.742], [9.568, 5.237, 6.371], [7.547, 5.107, 0.478], [9.261, 3.814, 2.321], [5.933, 5.243, 2.622], [4.985, 8.985, 1.786], [7.038, 1.113, 5.43], [4.512, 2.986, 1.306], [1.841, 8.218, 0.666], [10.005, 4.037, 10.206], [3.879, 5.613, 4.381], [0.576, 3.581, 4.654], [4.122, 2.341, 8.58]], "Ta": [[4.73, 3.881, 7.657], [9.314, 5.506, 0.925], [2.089, 6.483, 1.582], [1.421, 4.499, 8.843]], "Ti": [[4.223, 4.438, 2.975], [4.796, 0.653, 8.873], [5.713, 7.16, 5.718], [2.664, 2.456, 1.077], [10.075, 10.205, 8.108], [8.977, 10.459, 2.067], [8.73, 0.423, 4.835], [2.867, 7.024, 4.914], [7.538, 4.34, 3.111], [9.197, 2.274, 10.368], [2.662, 0.072, 6.198], [0.586, 3.772, 2.896], [5.347, 1.808, 4.589], [0.627, 2.392, 6.063], [10.465, 6.759, 6.479], [7.759, 1.622, 7.2], [0.874, 9.139, 3.926], [4.122, 8.099, 8.205], [1.252, 10.021, 0.881], [7.792, 8.331, 7.693], [7.781, 5.078, 6.633], [0.82, 7.644, 9.406], [5.477, 7.225, 2.381], [4.082, 9.824, 3.264], [8.432, 7.527, 4.083], [6.203, 9.204, 0.24], [6.471, 5.971, 9.684], [5.965, 1.858, 1.468]]}}, "structure_relaxed_by_dft": {"cubic_cell_side_angstrom": 10.503, "positions_angstrom": {"O": [[2.044, 3.27, 10.166], [2.327, 9.965, 2.739], [5.302, 0.74, 2.845], [8.723, 1.298, 3.252], [1.778, 5.912, 10.245], [1.286, 2.223, 2.25], [0.45, 6.058, 8.262], [7.88, 7.147, 5.939], [9.808, 7.029, 0.032], [7.473, 8.885, 9.315], [9.336, 1.78, 6.043], [5.796, 5.471, 6.555], [1.864, 7.369, 3.269], [0.384, 9.581, 9.71], [4.853, 6.745, 9.078], [8.533, 6.327, 2.672], [2.326, 1.824, 5.828], [2.323, 7.989, 8.471], [0.906, 0.308, 7.188], [7.474, 10.134, 1.22], [3.702, 10.185, 7.572], [0.623, 3.254, 7.64], [8.34, 9.339, 3.733], [7.604, 3.412, 7.429], [6.521, 7.312, 3.97], [0.432, 5.556, 2.096], [6.332, 0.861, 8.079], [10.169, 7.773, 4.798], [7.601, 2.345, 0.552], [4.795, 9.273, 9.507], [5.452, 0.724, 0.132], [4.201, 0.276, 4.943], [3.005, 4.7, 7.834], [4.349, 8.136, 3.996], [9.984, 8.218, 7.798], [3.97, 6.35, 1.694], [3.962, 7.346, 6.405], [2.564, 0.71, 0.397], [1.541, 6.233, 5.846], [7.643, 6.322, 8.324], [2.156, 8.987, 5.297], [5.172, 2.835, 6.163], [3.993, 2.912, 3.897], [5.78, 4.337, 9.14], [7.649, 4.609, 4.826], [6.011, 8.401, 7.07], [6.392, 7.35, 0.722], [8.502, 9.988, 6.901], [0.138, 0.075, 4.632], [10.051, 0.96, 0.778], [10.464, 9.311, 2.152], [6.53, 2.801, 3.176], [2.482, 4.435, 2.221], [9.086, 1.296, 8.724], [9.561, 5.224, 6.359], [7.541, 5.097, 0.471], [9.246, 3.819, 2.33], [5.939, 5.247, 2.604], [4.997, 8.987, 1.786], [7.019, 1.108, 5.427], [4.521, 2.984, 1.31], [1.847, 8.203, 0.658], [10.001, 4.048, 10.185], [3.922, 5.611, 4.372], [0.562, 3.561, 4.654], [4.091, 2.339, 8.577]], "Ta": [[4.71, 3.885, 7.66], [9.302, 5.511, 0.923], [2.094, 6.453, 1.577], [1.393, 4.481, 8.844]], "Ti": [[4.246, 4.403, 2.971], [4.769, 0.659, 8.872], [5.703, 7.128, 5.71], [2.685, 2.43, 1.07], [10.067, 10.183, 8.094], [8.982, 10.481, 2.046], [8.692, 0.439, 4.822], [2.866, 7.004, 4.894], [7.534, 4.338, 3.118], [9.191, 2.279, 10.329], [2.66, 0.073, 6.183], [0.592, 3.752, 2.901], [5.317, 1.822, 4.587], [0.624, 2.362, 6.062], [10.463, 6.742, 6.47], [7.738, 1.611, 7.204], [0.855, 9.129, 3.922], [4.118, 8.095, 8.182], [1.281, 9.986, 0.872], [7.776, 8.321, 7.677], [7.778, 5.065, 6.65], [0.815, 7.631, 9.389], [5.456, 7.216, 2.378], [4.078, 9.814, 3.262], [8.412, 7.523, 4.078], [6.193, 9.198, 0.239], [6.454, 5.958, 9.677], [5.975, 1.844, 1.475]]}}, "run_times": ["melt and quench on the learned potential PET-MAD-S 1.6 (with VASP's single points, to correct its pressure), 6 runs (98 to 102 atoms): 5,553 to 7,510 s each on 4 vCPUs (AMD EPYC).", "r²SCAN+rVV10 relaxation in VASP, 6 runs (98 to 102 atoms): 396 to 2,105 s each on 16 vCPUs (AMD EPYC, Intel Xeon).", "r²SCAN response to a field in VASP, 4 runs (98 to 102 atoms): 1,494 to 2,271 s each on 16 vCPUs (AMD EPYC).", "r²SCAN+rVV10 force constants in VASP, 4 runs (98 to 102 atoms): 1,057 to 3,202 s each on 16 vCPUs (AMD EPYC, Intel Xeon).", "r²SCAN+rVV10 elastic constants in VASP, 6 runs (98 to 102 atoms): 1,359 to 3,155 s each on 16 vCPUs (AMD EPYC, Intel Xeon).", "HSE06 levels in VASP, 4 runs (98 to 102 atoms): 183 to 403 s each on 16 vCPUs (AMD EPYC, Intel Xeon).", "r²SCAN optical spectrum in VASP, 4 runs (98 to 102 atoms): 613 to 1,043 s each on 16 vCPUs (AMD EPYC, Intel Xeon)."]}